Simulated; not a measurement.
{"formula": "Zr2CoCu", "space_group": "Fm-3m", "property": "magnetic ground state among collinear orders", "method": {"name": "r²SCAN", "program": "dft", "known_error": "On metals of V to Ni other than oxides and halides in our tests, it told rightly whether a magnet has a net moment or is an antiferromagnet in 82 of 96, made strong magnets' net moments 14% too large on average, and gave moments to 13 of 22 that have no magnetic order. Its competing phases and elements may have used any of our builds. Put on one zero, their energies agreed within 0.13 meV per atom in nine of ten, but about one magnetic run in fifty ended in another state."}, "notes": ["The moments are spins alone, and a site's is that within a sphere whose radius is about 0.4 of its atom's shortest bond.", "The polarisation is averaged over about 0.1 eV.", "Moments that are too large can reverse the polarisation's sign, as they do in iron.", "r²SCAN puts the magnetic metals Cr, Fe and Co too low in energy beside many of their compounds, so one that has been made can seem unstable, most of all where that element is among its competing phases.", "In our tests r²SCAN made most magnetic metals' net moments too large, a few by over half. A weak moment can be several times too large, and even a large one may not be real."], "caution": "Some of these results are doubtful; see the notes after them.", "structure": {"cell": {"a": 6.476}, "sites": [["Zr", "8c", 0.25, 0.25, 0.25], ["Co", "4a", 0, 0, 0], ["Cu", "4b", 0.5, 0.5, 0.5]], "relaxed_in": "r²SCAN", "starting_structure": "a calculated one from the Alexandria database"}, "values": {"magnetic_order": "ferrimagnetic", "kind_of_order_is_decided_in_this_method": true, "net_moment_μB_per_formula_unit": 0.36, "magnetisation_T": 0.062, "site_moments_μB": {"Zr": -0.29, "Co": 1.57, "Cu": -0.08}, "spin_polarisation_at_fermi_level_percent": 18, "list_of_orders": [{"order": "parallel spins on Co", "energy_meV_per_magnetic_atom": 0}, {"order": "spins opposed in 1/4 of the Co–Co pairs at 4.58 Å and half at 6.48 Å", "energy_meV_per_magnetic_atom": 34}, {"order": "spins opposed in 2/3 of the Co–Co pairs at 4.58 Å and none at 6.48 Å", "energy_meV_per_magnetic_atom": 53}, {"order": "spins opposed in 2/3 of the Co–Co pairs at 4.58 Å and 1/3 at 6.48 Å", "energy_meV_per_magnetic_atom": 59}]}, "ground_state": {"method": "r²SCAN", "program": "dft", "energy_above_hull_meV_per_atom": 43}, "notes_on_the_results": {"notes": ["By their coarse meshes of k-points, the list's energies can be several meV off.", "The sites' moments are largely cancelled by an opposed spin that is spread over the other atoms and between them.", "This is the lowest state found from seven collinear starts. The list's distances and energies, per Co, are from rougher runs with fewer k-points, on the structure relaxed from parallel spins. With the two compared states relaxed and with the full k-points, the best other state of short period whose large spins aren't parallel (spins opposed in 2/3 of the pairs at 4.58 Å and none at 6.48 Å) lies 47 meV per Co higher. An order that turns over less often, as with two layers up and two down, or unevenly, as with one spin in four, lies closer to parallel spins, at +34 meV per Co in the rougher runs, but isn't counted as the best other state. The list leaves out further states, from +60 up."]}}